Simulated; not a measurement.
{"formula": "PdF4", "space_group": "Fdd2", "property": "surface energy and band edges", "of": {"face": "(0 1 1)", "terminations": ["F, with F at 0.79 Å, F at 0.88 Å and Pd at 1.52 Å beneath it as cut", "F, with Pd at 0.83 Å beneath it as cut"]}, "method": {"name": "r²SCAN on a slab", "program": "dft"}, "notes": ["The cut parts a slightly buckled plane of atoms, and a face that ends in the whole plane can have very different values.", "The cut breaks 3.9 Pd–F (2.02 Å) bonds per nm², for the two new faces together.", "The slab's two sides differ, so its energy and stress are their means, and any pair of numbers is in the order of the terminations.", "The slab is bare and stoichiometric. A learned potential (PET-OMat) chose its cut.", "The remaining notes are on the crystal's structure and ground state.", "In our tests on compounds of Rh, Ir, Pd, Pt or Au with oxygen or a halogen, the gap in r²SCAN was typically 30 to 50% narrower than HSE06's, which may itself be too wide."], "caution": "Some of these results are doubtful; see the notes after them.", "values": {"mean_surface_energy_J_per_m2": null, "ionisation_energy_eV": null, "electron_affinity_eV": null}, "structure": {"cell": {"a": 9.16, "b": 9.426, "c": 5.794}, "sites": [["Pd", "8a", 0, 0, 0], ["F", "16b", 0.1132, 0.0895, 0.7807], ["F", "16b", 0.1144, 0.0915, 0.2589]], "relaxed_in": "r²SCAN", "starting_structure": "a measured one from the Crystallography Open Database", "slab": {"atoms": 80, "thickness_A": 19.7, "surface_cell": {"a": 5.53, "b": 9.16, "gamma": 90.0}}}, "ground_state": {"method": "r²SCAN", "program": "dft", "energy_above_hull_meV_per_atom": 0, "magnetic_order": "none"}, "notes_on_the_results": {"notes": ["As cut, the slab has an electric field inside, from a polar cut or from charge that passes between its sides, and it wasn't relaxed. Another termination of this face needn't have one. Such a field tilts a slab's levels, and makes its energy depend on its thickness. So its figures are unreliable, and none is given as a value."], "on_the_method": {"known_error": "None applies, since it gives no value."}}, "run_times": {"this_property": ["The learned potential PET-OMat, first guess at the structure, which DFT may not use (10 atoms): 9 s on 4 vCPUs (Intel Xeon).", "The learned potential PET-OMat, screening and relaxations of candidate slabs, 4 runs (at most 128 atoms): from 68 s (1 face) to 6.5 min (13 faces) on 16 vCPUs (Intel Xeon), summing to 11 min.", "r²SCAN single point, 9 runs: from 28 s (30 atoms, 36 k-points, cell with vacuum) to 5.0 min (80 atoms, 60 k-points, cell with vacuum) on 16 vCPUs (AMD EPYC), summing to 15 min.", "r²SCAN single point, 5 runs: from 16 s (10 atoms, 120 k-points) to 25 s (30 atoms, 9 k-points, cell with vacuum) on 4 vCPUs (AMD EPYC), summing to 1.7 min.", "r²SCAN relaxation in a fixed cell, 3 runs (cell with vacuum): from 17 s (30 atoms, 9 k-points, 6 steps) to 96 s (50 atoms, 25 k-points, 7 steps) on 16 vCPUs (AMD EPYC), summing to 2.2 min.", "r²SCAN single point with band energies (50 atoms, 36 k-points, bands at 38 k-points, cell with vacuum): 2.0 min on 16 vCPUs (AMD EPYC).", "r²SCAN single point with band energies, 2 runs (10 atoms, bands at 1 k-point): 10 s (4×4×4 k-mesh) and 13 s (5×5×5 k-mesh) on 4 vCPUs (AMD EPYC).", "HSE06 single point with band energies (10 atoms, 5×5×5 k-mesh, bands at 3 k-points): 24 s on 16 vCPUs (AMD EPYC).", "HSE06 single point (30 atoms, 9 k-points, cell with vacuum): 4.3 min on 16 vCPUs (AMD EPYC).", "Together these used 9.6 vCPU-hours.", "These runs were for 4 cuts of its faces together."]}}